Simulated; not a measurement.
{"formula": "Na3DyTm2Te6", "space_group": "C2/m", "property": "relaxed structure and formation energy", "method": {"name": "r²SCAN+rVV10", "program": "our DFT code"}, "notes": ["A learned potential took the relaxation's first steps, and DFT finished it. No distortion of lower symmetry was looked for, except any that an order of spins or orbitals brings, so the crystal may be unstable against one.", "The values with spin–orbit coupling rest on a further run, with no atom moved. All the others leave it out. In our tests on six compounds, our DFT code and VASP differed by 0.01 eV per atom on average in the coupling's effect on the formation energy.", "The hull is built from a list of measured and predicted phases of these elements, in the same method. Most of those were relaxed by a learned potential and then loosely by DFT, which in a few left the potential's cell as it was.", "A label such as Na1 counts that element's sites, in the structure's order.", "The formation energy is relative to bcc Na, hcp Dy (taken without spin, though weak 5d moments would lower that metal by about 20 meV per atom in r²SCAN with 4f frozen), hcp Tm (taken without spin, though weak 5d moments would lower that metal by about 25 meV per atom in r²SCAN with 4f frozen) and trigonal Te.", "Our list of phases has no other structure of this formula, so none was compared.", "Dy and Tm are calculated as trivalent, with their 4f electrons held in the core, so those moments and levels are left out. Their PAW files are pslibrary's, regenerated with an added f projector that was set by agreement with VASP.", "Holding 4f in the core leaves false steps in formation energy from one lanthanide to the next. The energy above the hull mostly cancels these steps. A frozen 4f shell overstates the lanthanides' contraction. In our r²SCAN tests against measured cells, insulators' volumes were typically 2% too large with Pr or Nd and 1 to 2% too small with Dy to Tm, against 0.5% too large with Y, La or Lu. Tm's empty 4f level may really lie below the conduction band, and narrow the gap.", "The gap in r²SCAN+rVV10 is typically 20 to 30% too narrow, by our tests.", "With spin–orbit coupling a gap in r²SCAN+rVV10 is usually too narrow, so it needn't be nearer the real one than the gap without.", "Its values with spin–orbit coupling are our DFT code's without it, plus the changes that VASP finds in r²SCAN, since our DFT code can't add it with our PAW files that hold 4f electrons in the core."], "structure": {"cell": {"a": 7.545, "b": 13.067, "c": 7.836, "beta": 108.72}, "sites": [["Na", "2a", 0, 0, 0], ["Na", "4g", 0, 0.3345, 0], ["Dy", "2d", 0, 0.5, 0.5], ["Tm", "4h", 0, 0.1668, 0.5], ["Te", "4i", 0.2413, 0, 0.733], ["Te", "8j", 0.2459, 0.3319, 0.7331]], "relaxed_in": "r²SCAN+rVV10", "before_relaxation": {"source": "a calculated one from the Alexandria database", "space_group": "C2/m", "cell": {"a": 7.617, "b": 13.194, "c": 7.98, "beta": 108.56}, "sites": [["Na", "2a", 0, 0, 0], ["Na", "4g", 0, 0.3342, 0], ["Dy", "2d", 0, 0.5, 0.5], ["Tm", "4h", 0, 0.1668, 0.5], ["Te", "4i", 0.2404, 0, 0.73], ["Te", "8j", 0.2448, 0.3319, 0.7301]]}}, "values": {"formation_energy_eV_per_atom": -1.552, "energy_above_hull_meV_per_atom": 0, "band_gap_eV": 1.48, "gap_is_direct": false, "least_direct_gap_eV": 2.14, "density_g_per_cm3": 6.06, "volume_Å3_per_atom": 30.49, "magnetic_order_without_4f_moments": "none", "formation_energy_with_spin_orbit_eV_per_atom": -1.538, "band_gap_with_spin_orbit_eV": 1.17, "least_direct_gap_with_spin_orbit_eV": 2.0, "dimensions_of_bonding": 3, "is_polar": false, "nearest_neighbours_Å": {"Tm–Te": 3.04, "Dy–Te": 3.07, "Na–Te": 3.18}, "neighbours": {"Na1": "6 Te (2 at 3.18 and 4 at 3.21 Å) [NaTe₆ octahedron, angles 85 to 95°]", "Na2": "6 Te (2 at 3.19, 2 at 3.20 and 2 at 3.21 Å) [NaTe₆ octahedron, angles 85 to 95°]", "Dy": "6 Te at 3.07 Å [DyTe₆ octahedron]", "Tm": "6 Te at 3.04 Å [TmTe₆ octahedron]", "Te1": "2 Tm at 3.04 Å, 1 Dy at 3.07 Å and 3 Na (1 at 3.18 and 2 at 3.20 Å)", "Te2": "2 Tm at 3.04 Å, 1 Dy at 3.07 Å and 3 Na (1 at 3.19 and 2 at 3.21 Å)"}, "lowest_mixture_of_other_formulas": [{"formula": "NaTmTe2", "space_group": "R-3m", "share_of_atoms": 0.667, "formation_energy_eV_per_atom": -1.544, "structure_is_by_analogy": true}, {"formula": "NaDyTe2", "space_group": "R-3m", "share_of_atoms": 0.333, "formation_energy_eV_per_atom": -1.569, "structure_is_by_analogy": true}], "energy_above_that_mixture_meV_per_atom": 0}, "notes_on_the_results": {"notes": ["Through its 6 Te, each Na shares edges with 6 Na, 2 Dy and 4 Tm, and corners with 2 Dy and 4 Tm. Through its 6 Te, Dy shares edges with 6 Na and 6 Tm, and corners with 6 Na. Through its 6 Te, Tm shares edges with 6 Na, 3 Dy and 3 Tm, and corners with 6 Na.", "No moments survive from a start with parallel spins.", "The band gap is indirect, from Γ to the zone-boundary point k = (0, 1, 0). The least direct gap lies at a point near k = (0, 0.8, 0.01). Here k is in the reciprocal axes of the conventional cell.", "In VASP's r²SCAN, the gap with spin–orbit coupling is 1.19 eV, against 1.51 eV without it. Its band edges weren't searched for again with spin–orbit coupling, so its gap with that may be too wide."], "on_the_method": {"known_error": "On compounds with a large volume per atom in our tests, it missed measured formation enthalpies by 0.06 eV per atom and volumes by 1.7% on average. Its competing phases and elements may have used any of our builds. Put on one zero, their energies agreed within 0.13 meV per atom in nine of ten, but about one magnetic run in fifty ended in another state."}}, "run_times": {"relaxation_and_ground_state": ["The learned potential PET-OMat, first guess at the structure, which DFT may not use (12 atoms): 10 s on 4 vCPUs (AMD EPYC).", "Our DFT code, r²SCAN+rVV10 single point (12 atoms, 3×3×3 k-mesh, spin-polarised): 20 s on 4 vCPUs (Intel Xeon).", "Our DFT code, r²SCAN+rVV10 single point (12 atoms, 5×5×5 k-mesh): 22 s on 16 vCPUs (Intel Xeon).", "Our DFT code, r²SCAN+rVV10 relaxation (12 atoms, 3×3×3 k-mesh, 5 steps): 18 s on 16 vCPUs (Intel Xeon).", "Our DFT code, r²SCAN+rVV10 single point with band energies, 3 runs (12 atoms, 3×3×3 k-mesh): from 10 s (bands at 30 k-points) to 11 s (bands at 62 k-points) on 16 vCPUs (Intel Xeon), summing to 32 s."]}}